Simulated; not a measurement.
{"material": "BaHf₀.₂₅Ti₀.₇₅O₃/BaSnO₃ on BaSnO₃(001)", "family": "junctions of perovskite oxides", "design": {"substrate": "BaSnO3", "face": "001", "first": "BaHf0.25Ti0.75O3", "second": "BaSnO3"}, "junction": "BaHf₀.₂₅Ti₀.₇₅O₃/BaSnO₃ on BaSnO₃(001)", "structure": "perovskite", "substrate": "BaSnO₃", "face": "(001)", "method": {"program": "dft", "version": "0.2.0 for most permittivities and relaxations of superlattices", "settings": "PAW at 520 eV. Each layer is relaxed in r²SCAN as a strained bulk crystal. Its band edges are those of a dielectric-dependent hybrid, which is PBE0 with its share of exact exchange set once to the inverse of the layer's electronic permittivity in r²SCAN. r²SCAN adds the shifts from a finer k-mesh and from spin–orbit coupling. The potentials at the atoms of an r²SCAN superlattice line up the two layers, whose middles are held while the interfaces relax, and the barriers are the mean of its two interfaces'."}, "check_against_measurements": {"summary": "The barrier for holes was compared with five measured junctions (Schafranek et al., 2011; Treske et al., 2015; Baniecki et al., 2017; Kim et al., 2019; Hoffmann et al., 2026), which are too few for a verdict. Two of the five are photoemission values that their authors think 0.3 and 0.4 eV too small, and two more junctions were left out since laboratories disagree. Its mean error was 0.58 eV in a value, more than the measured values' mean size of 0.34 eV, and 0.43 eV in a change between two junctions, which beats predicting no change (0.73 eV) only through one of the five. Two barriers calculated as 1.1 eV were measured as 0.16 and 0.30 eV, and one calculated as −0.54 eV as 0.15 eV. HSE06, which hadn't been chosen beforehand, did better on the same five, with 0.37 eV in a value and 0.16 eV in a change. The barrier for electrons did worse than predicting no change, with a mean error of 1.2 eV on six junctions, whose values were derived from valence offsets and gaps, or from tunnelling fits that their authors call underestimates (Kim et al., 2017 and 2019; Cho et al., 2021). Alloys and the gaps are unchecked.", "properties": {"barrier for holes": {"bar": "missed, with too few cases, an error in a change of 0.43 eV, against a bar of 0.35 and 0.73 for predicting no change, and an error in a value of 0.58 eV, against a bar of 0.17", "least_change_taken_as_resolved": "0.75 eV"}}, "failed": {"barrier for electrons": "an error in a change of 0.83 eV, against a bar of 0.13 and 0.27 for predicting no change"}}, "warnings": "An alloy is one small ordered cell, the interfaces are undoped, and the atoms don't vibrate. Whether a layer could be grown, or would relax its strain, separate or take another structure, is untested. Each bulk layer keeps a centre of inversion, so a ferroelectric is calculated unpolarised. The superlattice's free planes can polarise. In five junctions with a titanate, barring their moves in the plane changed the r²SCAN line-up by up to 0.05 eV. Relaxed in the DFT code's r²SCAN, eleven alloys' lattice constants lay from 0.1% below to 0.8% above the interpolated ones, so an alloy's strains can be out by that much. Two B cations in equal amounts are in rock-salt order, whose gap may be far from a random alloy's. The layers share an AO plane at one interface and a BO₂ plane at the other, and the barriers are the mean of the two. Those planes leave no charge even where the cations' valences differ, so any electron gas is left out.", "definitions": "The barrier for electrons is the second layer's conduction edge less the first's, and that for holes is the first's valence edge less the second's. Of the four methods, the last is the result, and the only one that the check against measurements speaks of. The substrate only sets the lattice in the plane. Strain is positive under tension, against a lattice that in an alloy is interpolated linearly between calculated ones.", "barriers_from_the_first_layer_into_the_second_eV": {"r²SCAN": {"electrons": -0.808, "holes": 0.276}, "HSE06": {"electrons": -1.056, "holes": 0.395}, "dielectric-dependent hybrid": {"electrons": -0.931, "holes": 0.668}, "that hybrid with spin–orbit coupling": {"electrons": -0.924, "holes": 0.665}}, "calculated_alignment": "staggered (type II)", "layers": [{"material": "BaHf₀.₂₅Ti₀.₇₅O₃", "is_an_ordered_model_of_an_alloy": true, "strains_along_the_cell_vectors_in_the_plane_percent": [2.26, 2.26], "principal_strains_in_the_plane_percent": [2.26, 2.26], "strain_along_the_growth_percent": -1.38, "mean_bonds_A": {"Hf–O": 2.1, "Ti–O": 2.021}, "mean_B_O_B_angles_degrees": {"in the plane": 180.0, "across the plane": 180.0}, "electronic_permittivity_r2scan": 5.54, "share_of_exact_exchange": 0.181, "orbitals_of_the_edges_r2scan": {"valence": {"O 2p": 0.997}, "conduction": {"Ti 3d": 0.996}}, "gap_eV": {"r²SCAN": 2.098, "HSE06": 3.175, "dielectric-dependent hybrid": 3.293, "that hybrid with spin–orbit coupling": 3.29}, "structure_before_relaxing_A": {"symbols": ["O", "O", "O", "O", "O", "O", "O", "O", "O", "O", "O", "O", "Hf", "Ti", "Ti", "Ti", "Ba", "Ba", "Ba", "Ba"], "cell": [[5.842, 0.0, 0.0], [0.0, 5.842, 0.0], [0.0, 0.0, 7.972471]], "positions": [[1.31445, 1.60655, -0.199297], [4.23545, 1.31445, 0.199297], [1.60655, 4.52755, -0.199297], [4.52755, 4.23545, 0.199297], [0.292122, 0.0, 1.993118], [2.628878, 2.921, 1.993118], [1.31445, 1.60655, 4.185533], [4.23545, 1.31445, 3.786939], [1.60655, 4.52755, 4.185533], [4.52755, 4.23545, 3.786939], [-0.292122, 0.0, 5.979353], [3.213122, 2.921, 5.979353], [0.0, 0.0, 0.0], [2.921, 2.921, 0.0], [0.0, 0.0, 3.986236], [2.921, 2.921, 3.986236], [2.921, 0.0, 1.993118], [0.0, 2.921, 1.993118], [2.921, 0.0, 5.979353], [0.0, 2.921, 5.979353]]}, "structure_after_relaxing_A": {"symbols": ["O", "O", "O", "O", "O", "O", "O", "O", "O", "O", "O", "O", "Hf", "Ti", "Ti", "Ti", "Ba", "Ba", "Ba", "Ba"], "cell": [[5.842, 0.0, 0.0], [-0.0, 5.842, 0.0], [1e-06, -3e-06, 7.968583]], "positions": [[1.497936, 1.497902, 7.968587], [4.344085, 1.497947, 3.3e-05], [1.497917, 4.34405, 7.96855], [4.344066, 4.344095, -4e-06], [3.8e-05, 9e-06, 2.063786], [2.920969, 2.920985, 2.011224], [1.463456, 1.463466, 3.984286], [4.378612, 1.463375, 3.984263], [1.46339, 4.378622, 3.984319], [4.378546, 4.378531, 3.984297], [5.841964, -1.3e-05, 5.904797], [2.921033, 2.921011, 5.957359], [-0.0, 0.0, -0.0], [2.921, 2.921, -0.0], [1e-06, -2e-06, 3.984291], [2.921001, 2.920998, 3.984291], [2.92101, -2.5e-05, 2.033422], [-7e-06, 2.921015, 2.033425], [2.920992, 2.2e-05, 5.935161], [9e-06, 2.920982, 5.935158]]}}, {"material": "BaSnO₃", "is_an_ordered_model_of_an_alloy": false, "strains_along_the_cell_vectors_in_the_plane_percent": [0.0, 0.0], "principal_strains_in_the_plane_percent": [0.0, 0.0], "strain_along_the_growth_percent": 0.01, "mean_bonds_A": {"Sn–O": 2.066}, "mean_B_O_B_angles_degrees": {"in the plane": 180.0, "across the plane": 180.0}, "electronic_permittivity_r2scan": 4.35, "share_of_exact_exchange": 0.23, "orbitals_of_the_edges_r2scan": {"valence": {"O 2p": 1.0}, "conduction": {"O 2s": 0.264, "Sn 5s": 0.685, "Ba 5s": 0.006, "Ba 6s": 0.045}}, "gap_eV": {"r²SCAN": 1.566, "HSE06": 2.514, "dielectric-dependent hybrid": 3.029, "that hybrid with spin–orbit coupling": 3.031}, "structure_before_relaxing_A": {"symbols": ["O", "O", "O", "O", "O", "O", "O", "O", "O", "O", "O", "O", "Sn", "Sn", "Sn", "Sn", "Ba", "Ba", "Ba", "Ba"], "cell": [[5.842, 0.0, 0.0], [0.0, 5.842, 0.0], [0.0, 0.0, 8.262]], "positions": [[1.31445, 1.60655, -0.206546], [4.23545, 1.31445, 0.206546], [1.60655, 4.52755, -0.206546], [4.52755, 4.23545, 0.206546], [0.292106, 0.0, 2.0655], [2.628894, 2.921, 2.0655], [1.31445, 1.60655, 4.337546], [4.23545, 1.31445, 3.924454], [1.60655, 4.52755, 4.337546], [4.52755, 4.23545, 3.924454], [-0.292106, 0.0, 6.1965], [3.213106, 2.921, 6.1965], [0.0, 0.0, 0.0], [2.921, 2.921, 0.0], [0.0, 0.0, 4.131], [2.921, 2.921, 4.131], [2.921, 0.0, 2.0655], [0.0, 2.921, 2.0655], [2.921, 0.0, 6.1965], [0.0, 2.921, 6.1965]]}, "structure_after_relaxing_A": {"symbols": ["O", "O", "O", "O", "O", "O", "O", "O", "O", "O", "O", "O", "Sn", "Sn", "Sn", "Sn", "Ba", "Ba", "Ba", "Ba"], "cell": [[5.842, 0.0, 0.0], [0.0, 5.842, 0.0], [0.0, 0.0, 8.262715]], "positions": [[1.460458, 1.460565, 8.26254], [4.381458, 1.460435, 0.000175], [1.460542, 4.381565, 8.26254], [4.381542, 4.381435, 0.000175], [0.000294, 3.1e-05, 2.065679], [2.920706, 2.921031, 2.065679], [1.460458, 1.460565, 4.131533], [4.381458, 1.460435, 4.131183], [1.460542, 4.381565, 4.131533], [4.381542, 4.381435, 4.131183], [5.841706, -3.1e-05, 6.197037], [2.921294, 2.920969, 6.197037], [0.0, 0.0, 0.0], [2.921, 2.921, 0.0], [0.0, 0.0, 4.131358], [2.921, 2.921, 4.131358], [2.921014, 0.000143, 2.065679], [-1.4e-05, 2.921143, 2.065679], [2.920986, -0.000143, 6.197037], [1.4e-05, 2.920857, 6.197037]]}}], "superlattice": {"thicknesses_A": {"BaHf₀.₂₅Ti₀.₇₅O₃": 21.9, "BaSnO₃": 26.9}, "atoms_held": [1, 3, 6, 8, 11, 14, 17, 20, 23, 26, 29, 31, 34, 36, 39, 42, 45, 48, 51, 53, 56, 59, 63, 66, 70, 73, 76, 79, 82, 85, 89, 92, 95, 98, 102, 105, 108, 111, 115, 118], "structure_before_relaxing_A": {"symbols": ["O", "O", "O", "O", "O", "O", "O", "O", "O", "O", "O", "O", "O", "O", "O", "O", "O", "O", "O", "O", "O", "O", "O", "O", "O", "O", "O", "O", "O", "O", "O", "O", "O", "Hf", "Hf", "Hf", "Ti", "Ti", "Ti", "Ti", "Ti", "Ti", "Ti", "Ti", "Ba", "Ba", "Ba", "Ba", "Ba", "Ba", "Ba", "Ba", "Ba", "Ba", "Ba", "O", "O", "O", "O", "O", "O", "O", "O", "O", "O", "O", "O", "O", "O", "O", "O", "O", "O", "O", "O", "O", "O", "O", "O", "O", "O", "O", "O", "O", "O", "O", "O", "O", "O", "O", "O", "O", "O", "O", "Sn", "Sn", "Sn", "Sn", "Sn", "Sn", "Sn", "Sn", "Sn", "Sn", "Sn", "Sn", "Sn", "Ba", "Ba", "Ba", "Ba", "Ba", "Ba", "Ba", "Ba", "Ba", "Ba", "Ba", "Ba", "Ba"], "cell": [[5.842, 0.0, 0.0], [-0.0, 5.842, 0.0], [3e-06, -8e-06, 48.767427]], "positions": [[1.497935, 1.497905, 4e-06], [1.497936, 1.497902, 7.968587], [1.497937, 1.497899, 15.93717], [4.344086, 1.497944, 7.968616], [4.344087, 1.497941, 15.937199], [1.497918, 4.344045, 48.767394], [1.497917, 4.34405, 7.96855], [1.497918, 4.344047, 15.937133], [4.344067, 4.344092, 7.968579], [4.344068, 4.344089, 15.937162], [3.8e-05, 9e-06, 2.063786], [3.9e-05, 6e-06, 10.032369], [4e-05, 3e-06, 18.000952], [2.920969, 2.920985, 2.011224], [2.92097, 2.920982, 9.979807], [2.920971, 2.920979, 17.94839], [1.463456, 1.463466, 3.984286], [1.463457, 1.463463, 11.952869], [1.463458, 1.46346, 19.921452], [4.378612, 1.463375, 3.984263], [4.378613, 1.463372, 11.952846], [4.378614, 1.463369, 19.921429], [1.46339, 4.378622, 3.984319], [1.463391, 4.378619, 11.952902], [1.463392, 4.378616, 19.921485], [4.378546, 4.378531, 3.984297], [4.378547, 4.378528, 11.95288], [4.378548, 4.378525, 19.921463], [5.841964, 5.841987, 5.904797], [5.841965, 5.841984, 13.87338], [2.921033, 2.921011, 5.957359], [2.921034, 2.921008, 13.925942], [2.921035, 2.921005, 21.894525], [-0.0, 0.0, 0.0], [1e-06, 5.841997, 7.968583], [2e-06, 5.841994, 15.937166], [2.921001, 2.920997, 7.968583], [2.921002, 2.920994, 15.937166], [1e-06, 5.841998, 3.984291], [2e-06, 5.841995, 11.952874], [3e-06, 5.841992, 19.921457], [2.921001, 2.920998, 3.984291], [2.921002, 2.920995, 11.952874], [2.921003, 2.920992, 19.921457], [2.92101, 5.841975, 2.033422], [2.921011, 5.841972, 10.002005], [2.921012, 5.841969, 17.970588], [5.841993, 2.921015, 2.033425], [5.841994, 2.921012, 10.002008], [5.841995, 2.921009, 17.970591], [2.920992, 2.2e-05, 5.935161], [2.920993, 1.9e-05, 13.903744], [9e-06, 2.920982, 5.935158], [1e-05, 2.920979, 13.903741], [1.1e-05, 2.920976, 21.872324], [1.460461, 1.460557, 23.979107], [1.460461, 1.460557, 32.241822], [1.460461, 1.460557, 40.504537], [4.381461, 1.460427, 23.979457], [4.381461, 1.460427, 32.242172], [4.381461, 1.460427, 40.504887], [4.381458, 1.460435, 0.000175], [1.460545, 4.381557, 23.979107], [1.460545, 4.381557, 32.241822], [1.460545, 4.381557, 40.504537], [4.381545, 4.381427, 23.979457], [4.381545, 4.381427, 32.242172], [4.381545, 4.381427, 40.504887], [4.381542, 4.381435, 0.000175], [0.000297, 2.3e-05, 26.044961], [0.000297, 2.3e-05, 34.307676], [0.000297, 2.3e-05, 42.570391], [2.920709, 2.921023, 26.044961], [2.920709, 2.921023, 34.307676], [2.920709, 2.921023, 42.570391], [1.460461, 1.460557, 28.110815], [1.460461, 1.460557, 36.37353], [1.460461, 1.460557, 44.636245], [4.381461, 1.460427, 28.110465], [4.381461, 1.460427, 36.37318], [4.381461, 1.460427, 44.635895], [1.460545, 4.381557, 28.110815], [1.460545, 4.381557, 36.37353], [1.460545, 4.381557, 44.636245], [4.381545, 4.381427, 28.110465], [4.381545, 4.381427, 36.37318], [4.381545, 4.381427, 44.635895], [5.841709, 5.841961, 21.913604], [5.841709, 5.841961, 30.176319], [5.841709, 5.841961, 38.439034], [5.841709, 5.841961, 46.701749], [2.921297, 2.920961, 30.176319], [2.921297, 2.920961, 38.439034], [2.921297, 2.920961, 46.701749], [3e-06, 5.841992, 23.979282], [3e-06, 5.841992, 32.241997], [3e-06, 5.841992, 40.504712], [2.921003, 2.920992, 23.979282], [2.921003, 2.920992, 32.241997], [2.921003, 2.920992, 40.504712], [2.921, 2.921, -0.0], [3e-06, 5.841992, 28.11064], [3e-06, 5.841992, 36.373355], [3e-06, 5.841992, 44.63607], [2.921003, 2.920992, 28.11064], [2.921003, 2.920992, 36.373355], [2.921003, 2.920992, 44.63607], [2.921017, 0.000135, 26.044961], [2.921017, 0.000135, 34.307676], [2.921017, 0.000135, 42.570391], [5.841989, 2.921135, 26.044961], [5.841989, 2.921135, 34.307676], [5.841989, 2.921135, 42.570391], [2.920989, 5.841849, 21.913604], [2.920989, 5.841849, 30.176319], [2.920989, 5.841849, 38.439034], [2.920989, 5.841849, 46.701749], [1.7e-05, 2.920849, 30.176319], [1.7e-05, 2.920849, 38.439034], [1.7e-05, 2.920849, 46.701749]]}, "structure_after_relaxing_A": {"symbols": ["O", "O", "O", "O", "O", "O", "O", "O", "O", "O", "O", "O", "O", "O", "O", "O", "O", "O", "O", "O", "O", "O", "O", "O", "O", "O", "O", "O", "O", "O", "O", "O", "O", "Hf", "Hf", "Hf", "Ti", "Ti", "Ti", "Ti", "Ti", "Ti", "Ti", "Ti", "Ba", "Ba", "Ba", "Ba", "Ba", "Ba", "Ba", "Ba", "Ba", "Ba", "Ba", "O", "O", "O", "O", "O", "O", "O", "O", "O", "O", "O", "O", "O", "O", "O", "O", "O", "O", "O", "O", "O", "O", "O", "O", "O", "O", "O", "O", "O", "O", "O", "O", "O", "O", "O", "O", "O", "O", "O", "Sn", "Sn", "Sn", "Sn", "Sn", "Sn", "Sn", "Sn", "Sn", "Sn", "Sn", "Sn", "Sn", "Ba", "Ba", "Ba", "Ba", "Ba", "Ba", "Ba", "Ba", "Ba", "Ba", "Ba", "Ba", "Ba"], "cell": [[5.842, 0.0, 0.0], [0.0, 5.842, 0.0], [3e-06, -8e-06, 48.767427]], "positions": [[1.465555, 1.467122, -0.027527], [1.497936, 1.497902, 7.968587], [1.486743, 1.485335, 15.941725], [4.344086, 1.497944, 7.968616], [4.334346, 1.508289, 15.939062], [1.465538, 4.374828, 48.739863], [1.497917, 4.34405, 7.96855], [1.486724, 4.356611, 15.941688], [4.344067, 4.344092, 7.968579], [4.334327, 4.333741, 15.939025], [0.052064, 9e-06, 2.058244], [3.9e-05, 6e-06, 10.032369], [-0.055703, 3e-06, 18.013076], [2.967742, 2.920985, 2.068602], [2.92097, 2.920982, 9.979807], [2.892535, 2.920979, 17.939134], [1.535495, 1.523694, 4.003639], [1.463457, 1.463463, 11.952869], [1.387905, 1.40063, 19.932542], [4.450732, 1.401907, 3.998452], [4.378613, 1.463372, 11.952846], [4.304625, 1.523644, 19.927937], [1.535429, 4.318394, 4.003672], [1.463391, 4.378619, 11.952902], [1.387839, 4.441446, 19.932575], [4.450666, 4.439999, 3.998486], [4.378547, 4.378528, 11.95288], [4.304559, 4.31825, 19.927971], [5.894254, 5.841987, 5.913407], [5.841965, 5.841984, 13.87338], [2.953157, 2.921011, 5.984745], [2.921034, 2.921008, 13.925942], [2.879167, 2.921005, 21.878394], [-0.003552, 0.0, -0.029614], [1e-06, 5.841997, 7.968583], [0.036404, 5.841994, 15.947839], [2.921001, 2.920997, 7.968583], [2.969066, 2.920994, 15.942384], [-0.19214, 5.841998, 3.987006], [2e-06, 5.841995, 11.952874], [0.1893, 5.841992, 19.949144], [2.737061, 2.920998, 4.010063], [2.921002, 2.920995, 11.952874], [3.109058, 2.920992, 19.918464], [2.868503, 5.841975, 2.043145], [2.921011, 5.841972, 10.002005], [2.969197, 5.841969, 17.955457], [5.796775, 2.921015, 2.042945], [5.841994, 2.921012, 10.002008], [5.908448, 2.921009, 17.957344], [2.877925, 2.2e-05, 5.970367], [2.920993, 1.9e-05, 13.903744], [-0.045894, 2.920982, 5.969436], [1e-05, 2.920979, 13.903741], [0.044046, 2.920976, 21.911259], [1.460232, 1.458372, 23.963367], [1.460461, 1.460557, 32.241822], [1.461116, 1.460458, 40.495725], [4.381463, 1.462602, 23.965064], [4.381461, 1.460427, 32.242172], [4.382319, 1.460318, 40.496371], [4.377261, 1.463022, -0.025897], [1.460316, 4.383742, 23.963367], [1.460545, 4.381557, 32.241822], [1.4612, 4.381656, 40.495725], [4.381547, 4.379252, 23.965064], [4.381545, 4.381427, 32.242172], [4.382403, 4.381536, 40.496371], [4.377345, 4.378848, -0.025897], [-0.001883, 2.3e-05, 26.034201], [0.000297, 2.3e-05, 34.307676], [0.001922, 2.3e-05, 42.552098], [2.91746, 2.921023, 26.031045], [2.920709, 2.921023, 34.307676], [2.921773, 2.921023, 42.553156], [1.459553, 1.460337, 28.102974], [1.460461, 1.460557, 36.37353], [1.462757, 1.461243, 44.613481], [4.380574, 1.460531, 28.102151], [4.381461, 1.460427, 36.37318], [4.382734, 1.460763, 44.612599], [1.459637, 4.381777, 28.102974], [1.460545, 4.381557, 36.37353], [1.462841, 4.380871, 44.613481], [4.380658, 4.381323, 28.102151], [4.381545, 4.381427, 36.37318], [4.382818, 4.381091, 44.612599], [5.795623, 5.841961, 21.890757], [5.8411, 5.841961, 30.172501], [5.841709, 5.841961, 38.439034], [5.84544, 5.841961, 46.659887], [2.920898, 2.920961, 30.171853], [2.921297, 2.920961, 38.439034], [2.92546, 2.920961, 46.669463], [0.001228, 5.841992, 23.966361], [3e-06, 5.841992, 32.241997], [0.000811, 5.841992, 40.495069], [2.921866, 2.920992, 23.95756], [2.921003, 2.920992, 32.241997], [2.921785, 2.920992, 40.49644], [2.919794, 2.921, -0.018086], [-0.000955, 5.841992, 28.103367], [3e-06, 5.841992, 36.373355], [0.001743, 5.841992, 44.607639], [2.919978, 2.920992, 28.101167], [2.921003, 2.920992, 36.373355], [2.922981, 2.920992, 44.613297], [2.920063, 0.000135, 26.033994], [2.921017, 0.000135, 34.307676], [2.922442, 0.000135, 42.552502], [5.840924, 2.921135, 26.034074], [5.841989, 2.921135, 34.307676], [5.843508, 2.921135, 42.552494], [2.968335, 5.841849, 21.910181], [2.920398, 5.841849, 30.17182], [2.920989, 5.841849, 38.439034], [2.921076, 5.841849, 46.657733], [-0.000607, 2.920849, 30.171842], [1.7e-05, 2.920849, 38.439034], [0.0019, 2.920849, 46.657652]]}}, "run_times": ["r²SCAN relaxation of a strained layer in the DFT code, 4 runs (20 atoms): 31 to 88 s each on 16 vCPUs (AMD EPYC, Intel Xeon).", "r²SCAN bands and permittivity of a strained layer in the DFT code, 2 runs (20 atoms): 57 to 234 s each on 16 vCPUs (AMD EPYC, Intel Xeon).", "r²SCAN, HSE06, dielectric-dependent hybrid and spin–orbit levels of a strained layer in the DFT code, 2 runs (20 atoms): 113 to 307 s each on 16 vCPUs (AMD EPYC, Intel Xeon).", "r²SCAN relaxation of the superlattice (120 atoms): 422 s on 16 vCPUs (Intel Xeon)."]}